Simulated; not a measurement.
{"title": "SF₄ breaking its S–F bond, on bare GaN(10-10)", "sort": "an etchant's dissociation", "process": "chemical etching, by neutral molecules or atoms in a vacuum, with no ions, light or solvent", "equation": "the surface + SF₄(g) → F (on 1 Ga) + SF₃ (on 1 Ga and 1 N)", "notation": "A star marks an atom that is bound to the rest of the solid, a dot a dangling bond, and (g) one molecule or atom in the gas.", "surface": "bare GaN(10-10).", "molecules": ["SF₄, sulfur tetrafluoride"], "series": [{"series": "A molecule breaks one of its bonds on a bare surface (the surface: bare GaN(10-10))", "what_changes": "the etchant", "here": "SF₄"}, {"series": "A molecule breaks one of its bonds on a bare surface (the etchant: SF₄)", "what_changes": "the surface and its site", "here": "bare GaN(10-10)"}], "method": {"slab": "The slab was cut from the bulk crystal, with 4 bilayers and a bare, relaxed back. The lowest 2 are held. For this record DFT relaxed all but the 48 held atoms of the slab's 96 (Ga₄₈N₄₈), in a periodic cell of 10.85 by 10.35 Å at 118° (0.99 nm²) that is 27.5 Å high. The cell's sides and the held atoms' places were set beforehand, with our DFT code, another plane-wave PAW code.", "dft": "Plane-wave PAW DFT in VASP 6.6.1, with a cutoff of 500 eV, the Γ point alone, Gaussian smearing of 0.01 eV and a dipole correction. Each gas is one molecule in a box, at the same cutoff. The PAW datasets are VASP's F_GW_new, Ga_d, N_GW_new and S_h, whose projectors are applied in real space on slabs. Structures were converged on r²SCAN+rVV10's own forces, to 0.03 eV/Å unless a doubt says otherwise, by our optimiser, in which a learned potential only chooses the next point. Each energy is then a single point from a fresh start, with its total moment held at a whole number. Where a closed shell on a slab had orbitals that polarise easily, or a narrow gap, a start with opposed moments was tried too, and a triplet if that won, if the gap was narrow or, in r²SCAN+rVV10, if one atom had filled and empty levels close together. A molecule with a small gap was tried at other total moments. Other methods began from r²SCAN+rVV10's moments, and on a slab kept an open shell's total. The lowest state is given, and that search can miss a lower one. The values in HSE06-D3(BJ), rev-vdW-DF2 and RPBE are such single points on r²SCAN+rVV10's structures, and not those methods' own minima or saddles. RPBE has no dispersion term, so can put a state that dispersion binds, as it does a large adsorbed molecule, far too high. Short launches in RPBE start each run, seed its spins, and print the charges of r²SCAN+rVV10's orbitals, which they then hold still. Their energies and forces, of which VASP can warn, aren't used. HSE06's exact exchange is on VASP's coarser grid (PRECFOCK = Fast), which by an estimate puts about 1% of such cases off by 0.02 to 0.05 eV, or over 10% of a small value.", "search": "Paths were searched with the potential PET-MAD (PET-MAD-S 1.6, learned from r²SCAN without spin), with D3(BJ) added. From 6 choices of reacting atoms it relaxed 80 poses with the bonds half made, tried to climb from 16 of them to saddles, and drove the bonds from 10 other starts, and found 8 paths, repeats included. One of the lowest paths was then tried in DFT. A lower path, or another reaction altogether, may exist. Any barrier between the gas and the path's start wasn't searched for in DFT. Beside those counts, a second search from 35 new starts, with another learned potential, offered DFT no further path. The lowest product was sought from poses of the whole gas, and then by 210 relaxations in another learned potential, with the fragments set down at random sites or as in like cases' products. DFT relaxed 3 of the forms that those searches gave. The times that are listed leave out those searches' runs on the potentials.", "zero_point_terms": "They are harmonic, from the vibrations of 13 atoms at and around the reacting bonds, with all the others held. DFT's are from central differences of 0.03 Å, which soften the turning of an X–H, so that a free H₂'s or HF's reads up to about 200i cm⁻¹. "}, "known_errors": ["This sort of step hasn't been checked against measurements. Where 17 saddles from the same search were set against experiments, mostly for small molecules on silicon and metals, r²SCAN+rVV10's energy from the gas was off by 0.38 eV on average (70% of their mean size), and too low in 16. These checks, and any counts of repeated searches, are from calculations in our DFT code, another code. The quickest 26 of 28 steps that were searched afresh in both codes had the same sort of outcome, though in one a search found only a part of the path. Their r²SCAN+rVV10 barriers and other energies differed by a mean 0.018 eV (under 2%), and by at most 0.05 eV but for two reaction energies (0.13 and 0.28 eV), whose searches probably found different products. The other 2 weren't compared.", "In a random 44 steps with a whole barrier, a harder search from another seed moved that by a mean 0.04 eV (3%), and lowered no highest saddle by over 0.05 eV, but in two it found only a barrier 0.3 or 0.5 eV (5 or 48%) higher. Of eight with a partial or stray path, it lowered one by 1.05 eV (75% of those barriers' mean). Of 11 with no barrier, it gave a saddle in one. ", "Energies are electronic ones, extrapolated to no smearing, with no zero-point, thermal or entropy terms and no spin–orbit coupling. They hold for this slab and coverage, and the slab's size wasn't varied for this case."], "reacting_bonds": {"mechanism_searched": "One S–F bond parts. The halves were drawn towards open atoms of the surface, but are free to end anywhere, or to part further.", "site_and_mechanism": "with F drawn to Ga and S to N", "bonds_to_break": ["F100–S97"], "pairs_that_the_search_drew_together": ["Ga85–F100", "N93–S97"]}, "outcome": "No barrier was found along this path. DFT followed it downhill to the reacted state. It starts 0.35 eV below the reactants apart, with the gas's nearest atom 3.4 Å from one of the surface's.", "values": [{"quantity": "barrier from the path's start to its end", "definition": "No saddle was found, in r²SCAN+rVV10. The other methods didn't test that.", "eV": {"r²SCAN+rVV10": 0.0}}, {"quantity": "reaction energy", "definition": "The energy of the path's end less that of the reactants apart. It's negative where the step releases energy. The product is the minimum in which this path ends, and may not be the lowest.", "eV": {"r²SCAN+rVV10": -2.33, "HSE06-D3(BJ)": -2.22, "rev-vdW-DF2": -2.06, "RPBE": -1.18}, "agreement": "The slab's 3 methods with dispersion agree on the sign, and span 0.27 eV, or 12% of r²SCAN+rVV10's value. RPBE, without dispersion, has the same sign as r²SCAN+rVV10.", "zero_point_term_to_add_eV": {"r²SCAN+rVV10": 0.0}}], "notes": ["A separate search over sites and conformers found no product of this equation alone that lies more than 0.05 eV below this path's."], "states": {"about": "All of these are r²SCAN+rVV10's, unless a key names another method. An atom's number is its place in the cell, and a bonded neighbour is any atom within about 1.3 times the sum of the covalent radii, which at a saddle can be a mere contact. Energies count from the surface before the step, with any arriving gas far away. A slab's gap and edges are those of the whole thin slab at its k-points, surface states and underside included, so they aren't the material's own. Where a molecule has no bound empty level, its LUMO is a state of its box. The dipole is the whole cell's, and is positive where its positive end is on top. Bader's charges are from VASP's smooth valence density, in basins that critic2 found, and in tests lay up to 0.23 e from those of our DFT code (about 6% of Si's, and 10% of H's). ", "in_order": [{"state": "the surface before the step", "is": "a minimum", "bonded_neighbours_Å": {"Ga85": "N91 1.81, N79 1.90, N81 1.90", "N93": "Ga87 1.81, Ga76 1.89, Ga78 1.89"}, "bader_charges_e": {"Ga85": 1.5, "N93": -1.53}, "gap_eV": {"r²SCAN+rVV10": 1.91, "HSE06-D3(BJ)": 2.82}, "band_edges_from_the_vacuum_eV": {"r²SCAN+rVV10": {"highest_filled": -5.87, "lowest_empty": -3.95}, "HSE06-D3(BJ)": {"highest_filled": -6.3, "lowest_empty": -3.49}}, "dipole_e_Å": -0.01}, {"state": "the arriving gas", "is": "a molecule of SF₄", "lengths_Å": {"F100–S97": 1.67}, "bonded_neighbours_Å": {"S97": "F98 1.56, F99 1.56, F100 1.67, F101 1.67", "F100": "S97 1.67"}, "bader_charges_e": {"S97": 2.6, "F100": -0.65}, "homo_lumo_gap_eV": {"r²SCAN+rVV10": 5.7, "HSE06-D3(BJ)": 7.05}}, {"state": "the path's start", "is": "no minimum, but the point from which DFT's free relaxation began, as the potential's search placed it", "energy_eV": -0.35, "lengths_Å": {"F100–S97": 1.69, "Ga85–F100": 3.78, "N93–S97": 3.58}}, {"state": "the path's end", "is": "a minimum", "energy_eV": -2.33, "lengths_Å": {"F100–S97": 2.62, "Ga85–F100": 3.67, "N93–S97": 1.78}, "bonded_neighbours_Å": {"Ga85": "N91 1.82, N81 1.89, N79 1.90", "N93": "S97 1.78, Ga78 1.98, Ga76 1.99, Ga87 2.01", "S97": "F98 1.57, F101 1.70, F99 1.71, N93 1.78", "F100": "Ga87 1.79"}, "bader_charges_e": {"Ga85": 1.52, "N93": -1.45, "S97": 2.19, "F100": -0.73, "sum over the atoms from the gas": -0.47}, "gap_eV": {"r²SCAN+rVV10": 2.01, "HSE06-D3(BJ)": 2.91}, "dipole_e_Å": -0.56, "other_bonds_since_the_reactants": "Ga87–F100 and Ga88–F101 formed"}]}, "structures": {"about": "Positions in Å of the reacting groups and the atoms that hold them, with the vacuum along +z. The minima and saddles are r²SCAN+rVV10's. The slab is periodic in its plane, so two bonded atoms may be printed a cell apart.", "the path's start": "Ga76 -2.13 10.60 14.35; Ga78 0.65 12.11 14.35; N79 -3.39 6.25 14.26; N81 -0.60 7.76 14.26; Ga85 -2.38 7.73 14.90; Ga87 0.41 9.24 14.92; Ga88 -2.06 13.79 14.89; N91 -3.24 9.30 15.17; N93 -0.45 10.82 15.19; S97 -1.30 10.38 18.64; F98 0.16 10.70 19.06; F99 -1.81 9.64 19.92; F100 -0.72 8.88 18.10; F101 -1.76 11.81 19.35", "the path's end": "Ga76 -2.19 10.58 14.26; Ga78 0.69 12.15 14.30; N79 -3.39 6.25 14.26; N81 -0.60 7.78 14.23; Ga85 -2.37 7.71 14.90; Ga87 0.48 9.07 15.14; Ga88 -2.06 13.76 14.92; N91 -3.23 9.30 15.15; N93 -0.47 10.84 15.23; S97 -0.87 10.96 16.95; F98 0.60 11.40 17.29; F99 -1.22 11.33 18.58; F100 0.53 8.74 16.90; F101 -1.51 12.50 16.69"}, "run_times": ["search for the step's paths with the learned potential PET-MAD and D3(BJ) (101 atoms): 740 s on 16 vCPUs (AMD EPYC).", "starts for a second search with the learned potential PET-MAD and D3(BJ) (101 atoms): 297 s on 8 vCPUs (AMD EPYC).", "searches for saddles and their ends with a learned potential, and not DFT (101 atoms): 60 s on one shared H100.", "r²SCAN+rVV10 relaxation in VASP, with the learned potential PET-MAD choosing the steps, 4 runs (96 to 101 atoms): 390 to 701 s each on 32 vCPUs (AMD EPYC).", "r²SCAN+rVV10 single point in VASP, after a rough start in RPBE, 6 runs (96 to 101 atoms): 291 to 462 s each on 32 vCPUs (AMD EPYC, Intel Xeon).", "r²SCAN+rVV10 relaxation of a molecule in VASP, with the learned potential PET-MAD choosing the steps (5 atoms): 310 s on 8 vCPUs (AMD EPYC).", "r²SCAN+rVV10 single point of a molecule in VASP, after a rough start in RPBE (5 atoms): 101 s on 8 vCPUs (AMD EPYC).", "r²SCAN+rVV10 search for saddles and their ends in VASP, with the learned potential PET-MAD choosing the steps (101 atoms): 2,733 s on 32 vCPUs (AMD EPYC).", "rev-vdW-DF2 single point of a molecule in VASP, after a rough start in RPBE (5 atoms): 42 s on 8 vCPUs (AMD EPYC).", "RPBE single point of a molecule in VASP, after a rough start in RPBE (5 atoms): 24 s on 8 vCPUs (AMD EPYC).", "HSE06-D3(BJ) single point of a molecule in VASP, after a rough start in RPBE (5 atoms): 31 s on 8 vCPUs (AMD EPYC).", "rev-vdW-DF2 single point in VASP, after a rough start in RPBE, 2 runs (96 to 101 atoms): 275 to 327 s each on 16 vCPUs (AMD EPYC).", "RPBE single point in VASP, after a rough start in RPBE, 2 runs (96 to 101 atoms): 198 to 255 s each on 16 vCPUs (AMD EPYC, Intel Xeon).", "HSE06-D3(BJ) single point in VASP, after a rough start in RPBE, 2 runs (96 to 101 atoms): 599 to 741 s each on 32 vCPUs (AMD EPYC).", "r²SCAN+rVV10 force constants by finite differences in VASP, 2 runs (96 to 101 atoms): 5,321 to 6,344 s each on 32 vCPUs (AMD EPYC, Intel Xeon).", "r²SCAN+rVV10 force constants by finite differences in VASP (5 atoms): 965 s on 8 vCPUs (Intel Xeon)."]}